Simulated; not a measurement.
{"formula": "KNiP3O9", "space_group": "R3", "property": "phonon spectrum", "method": {"name": "harmonic phonons by finite displacements in r²SCAN+U", "program": "The DFT code for the forces and phonopy 4.13 for the dynamical matrices, with our own scripts for the force constants, their interpolation and the sums", "known_error": "In our tests of r²SCAN on magnetic insulators, mostly with a U, the highest optical frequency at Γ, without any longitudinal shift, was typically 1% from the measured one and at worst 35% (17 crystals), and the entropy, which lacks the spins' part, up to 22% too low (4). Those tests had phonopy's usual interpolation, and not this one, which hasn't been tested against measurement. It's least sure for the softest sound waves, which it can make too stiff or too soft, and so for the displacements, above all in layers, chains or molecules."}, "notes": ["The force constants are from frozen waves at 4 distinct wavevectors, on a superlattice that is at least 12 Å across.", "The LO–TO splitting is from Born charges and ε∞ found by perturbation theory with PBEsol+U, on the crystal as relaxed in PBEsol+U, with a U of 6.2 eV on Ni, so the longitudinal modes and the highest frequency are less sure than the rest.", "The optical frequencies at Γ are without the shift of the longitudinal modes.", "The sums over the modes are given whether or not the crystal survives to each temperature, and leave out anharmonicity, thermal expansion and the spins' part.", "An instability between the calculated wavevectors could be missed, as could a weak one to a uniform strain.", "The Debye temperature is that of a Debye spectrum with the same mean frequency, and can lie far from the usual one, which rests on the sound waves.", "Wavevectors q are in the reciprocal axes of the conventional cell. After ≡ comes the shortest equivalent one.", "The remaining notes are on the crystal's structure and ground state.", "In our tests on oxides of divalent Mn or Ni, the gap in r²SCAN with a U was mostly too narrow, by up to 1.8 eV.", "r²SCAN+U can choose the wrong magnetic order, or give one to a crystal that really has none."], "caution": "The crystal's structure or ground state is in some doubt; see the notes after the results.", "structure": {"cell": {"a": 10.107, "c": 6.968}, "sites": [["K", "3a", 0, 0, 0], ["Ni", "3a", 0, 0, 0.4922], ["P", "9b", 0.1051, 0.7615, 0.3592], ["O", "9b", 0.0538, 0.7016, 0.5742], ["O", "9b", 0.0778, 0.89, 0.316], ["O", "9b", 0.1881, 0.0732, 0.6671]], "relaxed_in": "r²SCAN+U (U = 2.4 eV on Ni)", "starting_structure": "a measured one from the Crystallography Open Database"}, "values": {"has_imaginary_modes": false, "highest_frequency_cm-1": 1332, "optical_frequencies_at_gamma_cm-1": [93, 93, 138, 138, 146, 162, 177, 196, 196, 212, 261, 261, 295, 307, 307, 348, 363, 363, 407, 456, 456, 499, 514, 514, 529, 582, 582, 688, 757, 757, 863, 994, 994, 1092, 1092, 1166, 1254, 1254, 1259], "highest_longitudinal_frequency_at_gamma_cm-1": 1317, "frequencies_at_zone_boundary_cm-1": {"q = (0, 0, 3/2) ≡ (0, 1, 1/2)": [43, 75, 75, 118, 118, 127, 173, 173, 173, 183, 212, 212, 230, 230, 242, 250, 250, 346, 354, 354, 386, 432, 432, 448, 501, 501, 539, 539, 551, 618, 724, 724, 774, 932, 932, 1023, 1085, 1138, 1138, 1243, 1243, 1330], "q = (0, 1/2, 1) ≡ (1/2, 1/2, 0)": [50, 84, 92, 103, 105, 134, 145, 164, 170, 186, 200, 202, 222, 232, 254, 266, 304, 327, 336, 364, 370, 410, 455, 457, 492, 520, 526, 533, 584, 593, 687, 758, 768, 863, 1004, 1016, 1096, 1103, 1159, 1242, 1257, 1328], "q = (1/2, 0, 1/2)": [77, 80, 94, 96, 123, 131, 147, 165, 174, 194, 200, 203, 222, 231, 244, 274, 286, 323, 347, 354, 379, 427, 434, 445, 505, 514, 537, 549, 559, 615, 718, 723, 774, 932, 964, 1022, 1077, 1138, 1145, 1255, 1266, 1287]}, "dispersion_cm-1": {"(ζ, 0, 0)": {"ζ = 0": [0, 0, 0, 93, 101, 138, 138, 146, 162, 177, 196, 200, 212, 261, 283, 295, 307, 307, 348, 363, 365, 407, 456, 460, 499, 514, 522, 529, 582, 590, 688, 757, 764, 863, 994, 1015, 1092, 1104, 1166, 1254, 1259, 1317], "ζ = 3/4*": [78, 84, 92, 98, 103, 132, 139, 159, 169, 187, 201, 203, 221, 235, 248, 274, 308, 324, 334, 363, 371, 410, 453, 459, 493, 521, 527, 530, 586, 591, 687, 760, 766, 864, 1007, 1015, 1096, 1103, 1158, 1247, 1251, 1328], "ζ = 3/2": [50, 84, 92, 103, 105, 134, 145, 164, 170, 186, 200, 202, 222, 232, 254, 266, 304, 327, 336, 364, 370, 410, 455, 457, 492, 520, 526, 533, 584, 593, 687, 758, 768, 863, 1004, 1016, 1096, 1103, 1159, 1242, 1257, 1328]}, "(ζ, ζ, 0)": {"ζ = 0": [0, 0, 0, 93, 101, 138, 138, 146, 162, 177, 196, 200, 212, 261, 283, 295, 307, 307, 348, 363, 365, 407, 456, 460, 499, 514, 522, 529, 582, 590, 688, 757, 764, 863, 994, 1015, 1092, 1104, 1166, 1254, 1259, 1317], "ζ = 1/3*": [51, 72, 91, 96, 103, 132, 145, 150, 171, 179, 199, 204, 219, 238, 266, 272, 305, 323, 339, 364, 369, 409, 456, 458, 494, 519, 526, 531, 583, 592, 687, 758, 767, 863, 1002, 1016, 1095, 1103, 1161, 1246, 1257, 1326], "ζ = 1/2": [50, 84, 92, 103, 105, 134, 145, 164, 170, 186, 200, 202, 222, 232, 254, 266, 304, 327, 336, 364, 370, 410, 455, 457, 492, 520, 526, 533, 584, 593, 687, 758, 768, 863, 1004, 1016, 1096, 1103, 1159, 1242, 1257, 1328]}, "(0, 0, ζ)": {"ζ = 0": [0, 0, 0, 93, 93, 138, 138, 146, 168, 182, 196, 196, 212, 261, 261, 296, 307, 307, 351, 363, 363, 416, 456, 456, 511, 514, 514, 582, 582, 591, 691, 757, 757, 978, 994, 994, 1092, 1092, 1172, 1254, 1254, 1260], "ζ = 3/4*": [91, 97, 99, 111, 128, 129, 137, 148, 182, 189, 195, 198, 214, 227, 253, 286, 300, 318, 327, 363, 371, 419, 447, 449, 496, 519, 529, 548, 567, 611, 692, 749, 770, 887, 1001, 1022, 1080, 1127, 1149, 1250, 1251, 1312], "ζ = 3/2": [43, 75, 75, 118, 118, 127, 173, 173, 173, 183, 212, 212, 230, 230, 242, 250, 250, 346, 354, 354, 386, 432, 432, 448, 501, 501, 539, 539, 551, 618, 724, 724, 774, 932, 932, 1023, 1085, 1138, 1138, 1243, 1243, 1330]}}, "density_of_states": {"bin_width_cm-1": 100, "percent_of_modes": [8, 17, 14, 10, 8, 11, 3, 6, 1, 3, 5, 5, 5, 2]}, "mean_frequency_cm-1": 504, "mean_frequency_by_element_cm-1": {"K": 118, "Ni": 222, "P": 639, "O": 534}, "debye_temperature_of_the_mean_frequency_K": 967, "widest_gap_cm-1": 89, "branch_groups": [{"branches": 21, "range_cm-1": [0, 386], "kinetic_energy_percent": {"O": 59, "K": 14, "Ni": 14, "P": 13}}, {"branches": 3, "range_cm-1": [407, 460], "kinetic_energy_percent": {"O": 77, "P": 21}}, {"branches": 6, "range_cm-1": [492, 618], "kinetic_energy_percent": {"O": 74, "P": 25}}, {"branches": 3, "range_cm-1": [686, 774], "kinetic_energy_percent": {"P": 50, "O": 49}}, {"branches": 3, "range_cm-1": [863, 1023], "kinetic_energy_percent": {"O": 83, "P": 16}}, {"branches": 3, "range_cm-1": [1073, 1172], "kinetic_energy_percent": {"O": 76, "P": 24}}, {"branches": 3, "range_cm-1": [1242, 1332], "kinetic_energy_percent": {"O": 54, "P": 46}}], "zero_point_energy_meV_per_atom": 93.8, "vibrational_free_energy_meV_per_atom": {"50 K": 94, "100 K": 92, "200 K": 84, "298 K": 70, "600 K": -5, "1000 K": -155}, "vibrational_entropy_J_per_K_mol_atoms": {"50 K": 1.2, "100 K": 4.4, "200 K": 11.1, "298 K": 16.9, "600 K": 30.1, "1000 K": 41.5}, "isochoric_heat_capacity_J_per_K_mol_atoms": {"50 K": 2.7, "100 K": 6.9, "200 K": 12.6, "298 K": 16.1, "600 K": 21.3, "1000 K": 23.4}, "isochoric_specific_heat_at_298_K_J_per_g_K": 0.673, "mean_on_site_force_constant_N_per_m": {"K": 37, "Ni": 203, "P": 1036, "O": 390}, "rms_displacement_along_one_axis_at_298_K_Å": {"K": 0.135, "Ni": 0.077, "P": 0.08, "O": 0.101}, "rms_displacement_along_one_axis_at_0_K_Å": {"K": 0.064, "Ni": 0.04, "P": 0.042, "O": 0.059}, "rms_displacement_by_axis_at_298_K_Å": {"K": {"c": 0.1, "perpendicular to c": 0.149}, "Ni": {"c": 0.078, "perpendicular to c": 0.076}, "P": {"c": 0.074, "perpendicular to c": 0.082}, "O": {"c": 0.095, "perpendicular to c": 0.104}}}, "ground_state": {"method": "r²SCAN+U", "program": "dft", "energy_above_hull_meV_per_atom": 0, "magnetic_order": "ferromagnetic", "kind_of_order_is_decided_in_this_method": false}, "notes_on_the_results": {"notes": ["For the interpolation, each force constant, apart from the dipoles' part, which is summed by Ewald's method, is shared among its pair's periodic images, with weights that fall as the seventh power of their distance, and the shares are then adjusted to meet Born and Huang's conditions of rotational invariance and zero stress. That leaves the modes at the superlattice's own wavevectors as they were calculated.", "The zone's boundary is listed only where a wave doubles the cell. The softest mode there has 64% of its kinetic energy on O and 31% on P, and moves the atoms mostly perpendicular to c. O moves furthest.", "The forces are those of its calculated ferromagnetic order at 0 K.", "The dispersion's lines are in the reciprocal axes of the conventional cell, and run from Γ up to the wave that doubles the primitive cell. A point with * is interpolated, which is least sure for the lowest branches, and can make a real mode imaginary, or an imaginary one real. At ζ = 0 the longitudinal modes have their shift for that direction.", "The remaining notes are on the crystal's structure and ground state.", "The magnetic order is undecided, since the lowest states are too close to rank with confidence."]}, "run_times": {"this_property": ["r²SCAN+U single point (14 atoms, 4×4×4 k-mesh, spin-polarised): 28 s on 4 vCPUs (AMD EPYC).", "r²SCAN+U single point, 126 runs (spin-polarised): from 10 s (14 atoms, 4×4×4 k-mesh) to 32 s (28 atoms, 32 k-points) on 16 vCPUs (AMD EPYC), summing to 46 min.", "PBEsol+U single point, 2 runs (14 atoms, spin-polarised): 9 s (54 k-points) and 27 s (6×6×6 k-mesh) on 4 vCPUs (AMD EPYC).", "PBEsol+U relaxation (14 atoms, 54 k-points, spin-polarised, 6 steps): 10 s on 16 vCPUs (AMD EPYC).", "PBEsol+U single point with band energies, 2 runs (14 atoms, 6×6×6 k-mesh, spin-polarised): 13 s (bands at 21 k-points) and 15 s (bands at 45 k-points) on 16 vCPUs (AMD EPYC).", "PBEsol+U DFPT permittivity and Born charges with their ground state (14 atoms, 54 k-points, further k-points of its own for the field's response, spin-polarised): 19 s on 16 vCPUs (AMD EPYC).", "phonopy, phonon spectrum and thermal properties from given force constants (14 atoms): 4 s on 4 vCPUs (AMD EPYC).", "phonopy, phonon spectrum and thermal properties from given force constants (14 atoms): 22 s on 1 vCPU (Intel Xeon).", "phonopy, phonon density of states from given force constants (14 atoms): 8 s on 1 vCPU (Intel Xeon).", "phonopy, phonon dispersion from given force constants (14 atoms): 1 s on 1 vCPU (Intel Xeon).", "Together these used 13 vCPU-hours."]}}